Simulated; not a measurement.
{"formula": "Ru(TeO3)2", "space_group": "P2_1/c", "property": "relaxed structure and formation energy", "method": {"name": "r²SCAN", "program": "our DFT code", "known_error": "On oxides and halides in our tests, it missed measured formation enthalpies by 0.07 eV per atom and volumes by 1% on average. Its competing phases and elements may have used any of our builds. Put on one zero, their energies agreed within 0.13 meV per atom in nine of ten, but about one magnetic run in fifty ended in another state."}, "notes": ["The values with spin–orbit coupling rest on a further run, with no atom moved and the spins started along c. All the others leave it out. In our tests on six compounds, our DFT code and VASP differed by 0.01 eV per atom on average in the coupling's effect on the formation energy.", "The hull is built from a list of measured and predicted phases of these elements, in the same method. Most of those were relaxed by a learned potential and then loosely by DFT, which in a few left the potential's cell as it was.", "In our tests the cohesive energies of 22 transition metals missed by 0.4 eV per atom on average, and a compound carries its elements' errors in proportion.", "A label such as O1 counts that element's sites, in the structure's order.", "The formation energy is relative to hcp Ru, trigonal Te and O₂ molecules.", "Our list of phases has no other structure of this formula, so none was compared.", "Its gap is called direct or indirect in the zone of the magnetic cell, which is twice as large as the crystal's primitive cell and folds its bands.", "The magnetic orders were compared without spin–orbit coupling, which is strong on Ru, and can change which is lowest.", "r²SCAN can choose the wrong magnetic order, or give one to a crystal that really has none."], "caution": "Some of these results are doubtful; see the notes after them.", "values": {"formation_energy_eV_per_atom": -1.063, "energy_above_hull_meV_per_atom": 39, "cohesive_energy_eV_per_atom": 4.16, "band_gap_eV": 0.69, "gap_is_direct": true, "least_direct_gap_eV": 0.69, "density_g_per_cm3": 5.13, "volume_Å3_per_atom": 16.26, "magnetic_order": "antiferromagnetic", "kind_of_order_is_decided_in_this_method": true, "net_moment_μB_per_formula_unit": 0.0, "formation_energy_with_spin_orbit_eV_per_atom": -1.052, "band_gap_with_spin_orbit_eV": 0.68, "dimensions_of_bonding": 3, "is_polar": false, "nearest_neighbours_Å": {"Te–O": 1.89, "Ru–O": 1.96}, "neighbours": {"Ru": "6 O (2 at 1.96, 2 at 1.99 and 2 at 2.00 Å) [RuO₆ octahedron, angles 87 to 93°]", "Te": "3 O (1 at 1.89, 1 at 1.90 and 1 at 1.91 Å) [TeO₃ trigonal pyramid]", "O1": "1 Te at 1.89 Å and 1 Ru at 2.00 Å (Te–O–Ru 116°)", "O2": "1 Te at 1.90 Å and 1 Ru at 1.96 Å (Te–O–Ru 117°)", "O3": "1 Te at 1.91 Å and 1 Ru at 1.99 Å (Te–O–Ru 120°)"}, "lowest_mixture_of_other_formulas": [{"formula": "TeO2", "space_group": "P4_32_12", "share_of_atoms": 0.667, "formation_energy_eV_per_atom": -1.056, "structure_is_from": "the Materials Project"}, {"formula": "RuO2", "space_group": "P4_2/mnm", "share_of_atoms": 0.333, "formation_energy_eV_per_atom": -1.193, "structure_is_from": "the Materials Project"}], "energy_above_that_mixture_meV_per_atom": 39}, "structure": {"cell": {"a": 5.402, "b": 7.105, "c": 9.17, "beta": 123.76}, "sites": [["Ru", "2a", 0, 0, 0], ["Te", "4e", 0.3122, 0.1585, 0.7903], ["O", "4e", 0.1869, 0.0881, 0.2468], ["O", "4e", 0.2757, 0.7145, 0.5845], ["O", "4e", 0.3067, 0.1516, -0.0032]], "relaxed_in": "r²SCAN", "before_relaxation": {"source": "a calculated one from the Open Quantum Materials Database", "space_group": "P2_1/c", "cell": {"a": 5.327, "b": 6.727, "c": 8.919, "beta": 124.68}, "sites": [["Ru", "2a", 0, 0, 0], ["Te", "4e", 0.3159, 0.16, 0.7938], ["O", "4e", 0.1706, 0.0712, 0.2605], ["O", "4e", 0.2629, 0.7396, 0.5814], ["O", "4e", 0.3452, 0.1492, 0.023]]}}, "notes_on_the_results": {"notes": ["DFT reaches this structure both by itself and after a learned potential has taken the relaxation's first steps. No distortion of lower symmetry was looked for, except any that an order of spins or orbitals brings, so the crystal may be unstable against one.", "Through its 6 O, Ru shares corners with 6 Te. Through its 3 O, Te shares corners with 3 Ru.", "Without a U, the gap in r²SCAN of a compound with moments on an open d shell can be several times too narrow."]}, "run_times": {"relaxation_and_ground_state": ["The learned potential PET-MAD, first guess at the structure, which DFT may not use (18 atoms): 16 s on 4 vCPUs (AMD EPYC).", "Our DFT code, r²SCAN single point, 3 runs (18 atoms): from 15 s (60 k-points, light settings) to 25 s (36 k-points, spin-polarised) on 4 vCPUs (AMD EPYC), summing to 64 s.", "Our DFT code, r²SCAN single point, 17 runs (spin-polarised): from 8 s (18 atoms, 60 k-points, light settings) to 26 s (36 atoms, 72 k-points) on 16 vCPUs (AMD EPYC), summing to 4.5 min.", "Our DFT code, r²SCAN relaxation, 3 runs (18 atoms, spin-polarised): from 13 s (60 k-points, 2 steps) to 29 s (72 k-points, 9 steps) on 16 vCPUs (AMD EPYC), summing to 57 s.", "Our DFT code, r²SCAN single point with band energies, 4 runs (36 atoms, spin-polarised): from 18 s (24 k-points, bands at 12 k-points) to 76 s (72 k-points, bands at 100 k-points) on 16 vCPUs (AMD EPYC), summing to 3.2 min.", "Our DFT code, r²SCAN+SOC single point with band energies (36 atoms, 24 k-points, bands at 12 k-points): 75 s on 16 vCPUs (AMD EPYC).", "Together these used 2.7 vCPU-hours."]}}